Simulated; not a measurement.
{"formula": "CsAgPtBr6", "space_group": "P312", "property": "relaxed structure and formation energy", "method": {"name": "r²SCAN+rVV10", "program": "dft"}, "notes": ["A learned potential took the relaxation's first steps, and DFT finished it. No distortion of lower symmetry was looked for, except any that an order of spins or orbitals brings, so the crystal may be unstable against one.", "The values with spin–orbit coupling rest on a further run, with no atom moved. All the others leave it out.", "The hull is built from a list of measured and predicted phases of these elements, in the same method. Most of those were relaxed by a learned potential and then loosely by DFT, which in a few left the potential's cell as it was.", "In our tests the cohesive energies of 22 transition metals missed by 0.4 eV per atom on average, and a compound carries its elements' errors in proportion.", "The formation energy is relative to bcc Cs, fcc Ag, fcc Pt and solid Br₂.", "Our list of phases has no other structure of this formula, so none was compared.", "r²SCAN+rVV10 puts Cu's and Ag's filled d levels too high, so such a compound's gap is typically 1 to 2 eV too narrow, and can close."], "values": {"formation_energy_eV_per_atom": -0.717, "energy_above_hull_meV_per_atom": 106, "cohesive_energy_eV_per_atom": 2.82, "band_gap_eV": 1.2, "gap_is_direct": false, "least_direct_gap_eV": 1.22, "density_g_per_cm3": 4.6, "volume_Å3_per_atom": 36.68, "magnetic_order": "none", "formation_energy_with_spin_orbit_eV_per_atom": -0.714, "band_gap_with_spin_orbit_eV": 1.19, "least_direct_gap_with_spin_orbit_eV": 1.22, "dimensions_of_bonding": 3, "is_polar": false, "nearest_neighbours_Å": {"Pt–Br": 2.48, "Ag–Br": 2.83, "Cs–Br": 3.55}, "neighbours": {"Cs": "6 Br at 3.55 Å [CsBr₆ octahedron, angles 77 to 109°]", "Ag": "6 Br at 2.83 Å [AgBr₆ octahedron, angles 75 to 96°]", "Pt": "6 Br at 2.48 Å [PtBr₆ octahedron]", "Br": "1 Pt at 2.48 Å, 1 Ag at 2.83 Å (Pt–Br–Ag 98°) and 1 Cs at 3.55 Å"}, "lowest_mixture_of_other_formulas": [{"formula": "Ag2PtBr6", "space_group": "R-3", "share_of_atoms": 0.5, "formation_energy_eV_per_atom": -0.411, "structure_is_from": "our own calculations"}, {"formula": "Cs2PtBr6", "space_group": "Fm-3m", "share_of_atoms": 0.5, "formation_energy_eV_per_atom": -1.235, "structure_is_from": "the Materials Project"}], "energy_above_that_mixture_meV_per_atom": 106}, "structure": {"cell": {"a": 6.97, "c": 7.847}, "sites": [["Cs", "1a", 0, 0, 0], ["Ag", "1d", "1/3", "2/3", 0.5], ["Pt", "1f", "2/3", "1/3", 0.5], ["Br", "6l", 0.382, 0.0386, 0.6837]], "relaxed_in": "r²SCAN+rVV10", "before_relaxation": {"source": "a calculated one from the Alexandria database", "space_group": "P312", "cell": {"a": 7.184, "c": 7.917}, "sites": [["Cs", "1a", 0, 0, 0], ["Ag", "1d", "1/3", "2/3", 0.5], ["Pt", "1f", "2/3", "1/3", 0.5], ["Br", "6l", 0.3896, 0.0407, 0.6828]]}}, "notes_on_the_results": {"notes": ["Through its 6 Br, Ag shares edges with 3 Pt. Through its 6 Br, Pt shares edges with 3 Ag. That count leaves out Cs.", "No moments survive from a start with parallel spins.", "The band gap is indirect, from a point near k = (0.33, 0.33, 0.17) to a point near k = (0.67, −0.33, 0.08). At their nearest, the two edges' k-points lie 0.20 Å⁻¹ apart. The least direct gap lies at a point near k = (0.33, 0.33, 0.03). Here k is in the reciprocal axes of the conventional cell."], "on_the_method": {"known_error": "On compounds with a large volume per atom in our tests, it missed measured formation enthalpies by 0.06 eV per atom and volumes by 1.7% on average. Its competing phases and elements may have used any of our builds. Put on one zero, their energies agreed within 0.13 meV per atom in nine of ten, but about one magnetic run in fifty ended in another state."}}, "run_times": {"relaxation_and_ground_state": ["The learned potential PET-MAD, first guess at the structure, which DFT may not use (9 atoms): 12 s on 4 vCPUs (AMD EPYC).", "r²SCAN+rVV10 single point, 2 runs (9 atoms): 10 s (3×3×3 k-mesh) and 18 s (48 k-points, spin-polarised) on 4 vCPUs (Intel Xeon).", "r²SCAN+rVV10 relaxation (9 atoms, 48 k-points, 6 steps): 23 s on 4 vCPUs (Intel Xeon).", "r²SCAN+rVV10 relaxation (9 atoms, 150 k-points, 2 steps): 10 s on 16 vCPUs (Intel Xeon).", "r²SCAN+rVV10 single point with band energies, 3 runs (9 atoms, 48 k-points): from 13 s (bands at 7 k-points) to 25 s (bands at 35 k-points) on 4 vCPUs (Intel Xeon), summing to 54 s.", "r²SCAN+rVV10+SOC single point with band energies (9 atoms, 3×3×3 k-mesh, bands at 11 k-points): 15 s on 16 vCPUs (Intel Xeon).", "Together these used 14 vCPU-minutes."]}}